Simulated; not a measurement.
{"formula": "BaLaPuO6", "space_group": "P-31c", "property": "refractive index and optical absorption", "method": {"name": "r²SCAN by independent particles, moved to HSE06's gap, without excitons, local fields, phonons or spin–orbit coupling", "program": "dft", "known_error": "We have no test on magnets, and in our tests on 54 other crystals with direct gaps over 1.2 eV, it missed the refractive index measured below the gap by 3% on average."}, "notes": ["Spin–orbit coupling, which is left out, splits a partly filled f shell, and may change the gap and this spectrum markedly.", "The onsets share the error of HSE06's gap. We have no test on such magnets, and in our tests on four magnetic dioxides of actinides HSE06 missed the measured gap by 0.3 eV on average.", "The remaining notes are on the crystal's structure and ground state.", "A partly filled 5f shell has several states in r²SCAN, and a calculation can end in one that is up to 0.1 eV per atom above the lowest, with another gap and another ranking of the magnetic orders.", "r²SCAN puts the filled 5f levels of plutonium too high and the empty ones too low, so the real gap may be much wider than r²SCAN's, as it was by 1.5 to 2 eV in our tests of three dioxides.", "With spin–orbit coupling a gap in r²SCAN is usually too narrow, so it needn't be nearer the real one than the gap without.", "r²SCAN can choose the wrong magnetic order, or give one to a crystal that really has none."], "caution": "The crystal's structure or ground state is in some doubt; see the notes after the results.", "values": {"refractive_index_at_long_wavelengths": 2.05, "electronic_permittivity": 4.22, "refractive_index_at_589_nm": 2.15, "refractive_index_at_589_nm_by_polarisation": {"across c": 2.21, "along c": 2.02}, "birefringence_at_long_wavelengths": 0.163, "birefringence_at_589_nm": 0.186, "abbe_number": 14, "onset_of_direct_absorption_at_1_per_μm_eV": 3.28, "onset_above_band_gap_eV": 0.02, "onset_of_direct_absorption_at_10_per_μm_eV": 3.65, "direct_absorption_at_589_nm_per_μm": 0, "efficiency_of_an_ideal_solar_cell_0.5_μm_thick_by_direct_absorption_percent": 2.3}, "structure": {"cell": {"a": 6.09, "c": 10.259}, "sites": [["Ba", "2b", 0, 0, 0], ["La", "2c", "1/3", "2/3", 0.25], ["Pu", "2d", "2/3", "1/3", 0.25], ["O", "12i", 0.0493, 0.3975, 0.6447]], "relaxed_in": "r²SCAN", "starting_structure": "a calculated one from the Alexandria database"}, "ground_state": {"method": "r²SCAN", "program": "dft", "energy_above_hull_meV_per_atom": 77, "magnetic_order": "ferromagnetic", "kind_of_order_is_decided_in_this_method": false}, "notes_on_the_results": {"notes": ["Every transition is moved up by 1.11 eV, which makes the least direct gap 3.26 eV, as in HSE06. That is also its band gap.", "The transition across r²SCAN's least direct gap, at M, is weak: its Kane energy 2|p|²/m is 0.02 eV, as a mean over polarisations (0.00 across c and 0.06 along c). The first transition at that point whose mean Kane energy is 1 eV or more lies 2.67 eV higher.", "The polarisations' onsets lie close together: their spread, from where one reaches 1 per μm to where all do, is 0.07 eV.", "Up to 10 eV, the mean ε₂, smoothed by 0.1 eV, has peaks of 4.1 at 4.1 eV, 4.7 at 6.2 eV and 4.7 at 6.9 eV.", "In a magnet one shift for all transitions is crude, and those within an ion's own shell, which colour many such crystals, are missing. With Pu, spin–orbit coupling could lower the edge by anything from almost nothing to about 1.2 eV, and no value from this spectrum is corrected for that. If p, d or f levels of Pu form a band edge, spin–orbit coupling mixes them, which can brighten a weak or forbidden transition, though not one that parity forbids. r²SCAN misplaces the f levels of La and Pu, so the transitions from or to them are unreliable.", "The remaining notes are on the crystal's structure and ground state.", "The ground state's moments on plutonium are the spins alone, without the orbital moments that spin–orbit coupling brings. The real moments on plutonium, and their order, may be quite different, or they may vanish.", "The magnetic order is undecided, since the lowest states are too close to rank with confidence.", "The gap depends on the order: in r²SCAN and on the same k-points, another state, with opposed spins and no net moment, has a gap that is 0.06 eV wider."]}, "run_times": {"this_property": ["HSE06 single point with band energies, 2 runs (18 atoms, 32 k-points, bands at 1 k-point, spin-polarised): 1.9 to 4.1 min each on 16 vCPUs.", "PBEsol+U single point, 2 runs (18 atoms, 12 k-points, spin-polarised): 13 to 16 s each on 4 vCPUs (Intel Xeon).", "PBEsol+U search for the lowest filling of the orbitals (18 atoms, 12 k-points, spin-polarised, light settings): 2.0 min on 4 vCPUs (Intel Xeon).", "r²SCAN single point with independent-particle optics, 2 runs (18 atoms, 144 k-points, spin-polarised): 19 s (1 k-point for the optics, 87 empty bands) and 10 min (124 empty bands, k·p interpolation between the k-points) on 16 vCPUs.", "Together these used 4.6 vCPU-hours."]}}